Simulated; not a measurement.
{"formula": "Nb7Mo", "space_group": "P4/mmm", "property": "surface energy and work function", "of": {"face": "(1 0 0)", "termination": "half a plane of Nb, with Nb3Mo at 1.64 Å beneath it as cut"}, "method": {"name": "r²SCAN on a slab", "program": "dft", "known_error": "In our r²SCAN tests, work functions were 0.2 eV too low on average and up to 0.7 (37 faces of 16 crystals), and five elements' mean surface energies within 21% of measurement; compounds' are untested."}, "notes": ["The surface stress is rough: in our test on one face of a metal, it went from 0.8 to 1.9 N/m with the mesh and the thickness.", "The cut leaves half of one plane on each side, and a face that ends in a whole plane can have very different values.", "The cut breaks 48.7 Nb–Nb (2.84 to 3.33 Å), 9.3 Nb–Mo (2.80 Å) and 2.3 Mo–Mo (3.28 Å) bonds per nm², for the two new faces together.", "The slab is bare and stoichiometric. A learned potential (PET-OMat) chose its cut and starting positions, from which r²SCAN relaxed it. A reconstruction may have been missed, and no other thickness was tried."], "values": {"surface_energy_J_per_m2": 2.69, "work_function_eV": 3.53, "tensile_surface_stress_averaged_over_directions_N_per_m": 1.9, "outer_atoms_move_out_from_slab_middle_A": {"Nb": {"least": -0.32, "greatest": -0.21}}}, "structure": {"cell": {"a": 3.276, "c": 13.159}, "sites": [["Nb", "1a", 0, 0, 0], ["Nb", "2g", 0, 0, 0.2512], ["Nb", "2h", 0.5, 0.5, 0.1267], ["Nb", "2h", 0.5, 0.5, 0.3807], ["Mo", "1b", 0, 0, 0.5]], "relaxed_in": "r²SCAN", "starting_structure": "a guess, made by putting other elements into another crystal's structure, and relaxing or resizing it with learned potentials", "slab": {"atoms": 32, "thickness_A": 13.1, "surface_cell": {"a": 3.28, "b": 13.16, "gamma": 90.0}}}, "ground_state": {"method": "r²SCAN", "program": "dft", "energy_above_hull_meV_per_atom": 7, "magnetic_order": "none"}, "notes_on_the_results": {"notes": ["Another cut of this face gives 2.66 J/m², as the mean of its two sides."]}, "run_times": {"this_property": ["The learned potential PET-OMat, first guess at the structure, which DFT may not use (8 atoms): 8 s on 4 vCPUs (AMD EPYC).", "The learned potential PET-OMat, screening and relaxations of candidate slabs, 3 runs (at most 112 atoms): from 20 s (1 face) to 3.5 min (15 faces) on 16 vCPUs (AMD EPYC), summing to 4.5 min.", "r²SCAN relaxation in a fixed cell, 3 runs (cell with vacuum, 6 steps): from 49 s (40 atoms, 24 k-points) to 71 s (32 atoms, 33 k-points) on 16 vCPUs (Intel Xeon), summing to 3.0 min.", "r²SCAN relaxation in a fixed cell, 2 runs (8 atoms, 121 k-points, cell with vacuum, 4 steps): 28 to 50 s each on 4 vCPUs (Intel Xeon).", "r²SCAN single point, 3 runs (cell with vacuum): from 56 s to 85 s (both of those: 32 atoms, 85 k-points) on 16 vCPUs (Intel Xeon), summing to 3.3 min.", "r²SCAN single point, 5 runs (8 atoms): from 35 s (289 k-points, cell with vacuum) to 2.8 min (1,680 k-points) on 4 vCPUs (Intel Xeon), summing to 6.5 min.", "Together these used 3.4 vCPU-hours.", "These runs were for 5 cuts of its faces together."]}}